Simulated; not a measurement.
{"formula": "Tb2RuGe2", "space_group": "C2/m", "property": "Mössbauer parameters", "of": {"nucleus": "99Ru"}, "method": {"name": "r²SCAN", "program": "our DFT code", "known_error": "In our tests its isomer shifts missed 11 measured ones by 0.06 mm/s on average, of a range of 1.9."}, "notes": ["The parameters are for atoms at rest. Velocities are for the γ ray of 89.4 keV. The coupling is eQVzz, for the excited level's tabulated quadrupole moment Q of +231 mb (Stone, IAEA, INDC(NDS)-0833, 2021).", "The isomer shift is against Ru metal, from the density at the nucleus by a straight line that is fitted to the measured shifts of 11 sites. Four of those are complex ions, which we calculated in salts of our own choice. We haven't compared this nucleus's calculated couplings with measured ones. Any hyperfine field from the 4f moments of Tb is left out.", "Where the asymmetry is near 1, the signs and Vzz's axis say little.", "The remaining notes are on the crystal's structure and ground state.", "Tb is calculated as trivalent, with its 4f electrons held in the core, so their moment and levels are left out. Its PAW file is pslibrary's, regenerated with an added f projector that was set by agreement with VASP."], "structure": {"cell": {"a": 10.789, "b": 4.281, "c": 10.216, "beta": 118.58}, "sites": [["Tb", "4i", 0.0003, 0, 0.1726], ["Tb", "4i", 0.184, 0, 0.6113], ["Ru", "4i", 0.2712, 0, 0.1269], ["Ge", "4i", 0.3528, 0, 0.9347], ["Ge", "4i", 0.4897, 0, 0.6248]], "relaxed_in": "r²SCAN", "starting_structure": "a measured one from the Crystallography Open Database"}, "values": {"sites": {"Ru": {"isomer_shift_mm_per_s": -0.4, "quadrupole_coupling_mm_per_s": 0.39, "Vzz_1e21_V_per_m2": 5.01, "asymmetry": 0.88, "Vzz_axis": "towards a neighbouring Ge"}}}, "ground_state": {"method": "r²SCAN", "program": "our DFT code", "energy_above_hull_meV_per_atom": 10, "magnetic_order_without_4f_moments": "none"}, "notes_on_the_results": {"notes": ["By Löwdin's projections, Ru's d orbitals hold 7.46 electrons, and dxy + dx²−y² − (dxz + dyz)/2 − dz² is +0.10, with z along the axis of Vzz. These counts move charge from anions to cations, so they compare only between sites with like neighbours, and to about 0.03 electron. A positive imbalance makes Vzz more positive, but uneven p orbitals, which aren't counted, often outweigh it."]}, "run_times": {"this_property": ["Our DFT code, r²SCAN single point with electric field gradients, 2 runs (10 atoms): 22 s (900 k-points) and 47 s (2,160 k-points) on 16 vCPUs (AMD EPYC).", "Our DFT code, r²SCAN single point (10 atoms, 480 k-points): 17 s on 16 vCPUs (AMD EPYC).", "Together these used 23 vCPU-minutes."]}}